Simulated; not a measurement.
{"formula": "La4Ni3Ru", "space_group": "Pmm2", "property": "relaxed structure and formation energy", "method": {"name": "r²SCAN", "program": "dft", "known_error": "On alloys and other crystals with few anions or none in our tests, it missed measured formation enthalpies by 0.05 eV per atom and volumes by 1.5% on average. Its competing phases and elements may have used one too. Put on one zero, their energies agreed within 0.13 meV per atom in nine of ten, but about one magnetic run in fifty ended in another state."}, "notes": ["A learned potential took the relaxation's first steps, and DFT finished it. No distortion of lower symmetry was looked for, except any that an order of spins or orbitals brings, so the crystal may be unstable against one.", "The hull is built from a list of measured and predicted phases of these elements, in the same method. Most of those were relaxed by a learned potential and then loosely by DFT, which in a few left the potential's cell as it was.", "In our tests the cohesive energies of 22 transition metals missed by 0.4 eV per atom on average, and a compound carries its elements' errors in proportion.", "The states at the Fermi level are averaged over about 0.1 eV.", "A label such as La1 counts that element's sites, in the structure's order.", "The formation energy is relative to double hcp La, ferromagnetic fcc Ni and hcp Ru.", "Our list of phases has no other structure of this formula, so none was compared."], "structure": {"cell": {"a": 3.909, "b": 4.164, "c": 11.219}, "sites": [["La", "1a", 0, 0, 0], ["La", "1b", 0, 0.5, 0.2655], ["La", "1c", 0.5, 0, 0.5016], ["La", "1d", 0.5, 0.5, 0.7769], ["Ni", "1a", 0, 0, 0.7016], ["Ni", "1b", 0, 0.5, 0.5685], ["Ni", "1c", 0.5, 0, 0.2165], ["Ru", "1d", 0.5, 0.5, 0.0531]], "relaxed_in": "r²SCAN", "before_relaxation": {"source": "a calculated one from the Alexandria database", "space_group": "Pmm2", "cell": {"a": 3.926, "b": 4.266, "c": 11.012}, "sites": [["La", "1a", 0, 0, 0], ["La", "1b", 0, 0.5, 0.2691], ["La", "1c", 0.5, 0, 0.5033], ["La", "1d", 0.5, 0.5, 0.7795], ["Ni", "1a", 0, 0, 0.7049], ["Ni", "1b", 0, 0.5, 0.567], ["Ni", "1c", 0.5, 0, 0.2197], ["Ru", "1d", 0.5, 0.5, 0.0537]]}}, "values": {"formation_energy_eV_per_atom": -0.248, "energy_above_hull_meV_per_atom": 41, "cohesive_energy_eV_per_atom": 4.75, "band_gap_eV": 0.0, "states_at_fermi_level_per_eV_per_atom": 0.72, "unenhanced_sommerfeld_coefficient_mJ_per_K2_per_mol_of_atoms": 1.69, "density_g_per_cm3": 7.57, "volume_Å3_per_atom": 22.83, "magnetic_order": "none", "dimensions_of_bonding": 3, "is_polar": true, "nearest_neighbours_Å": {"Ni–Ni": 2.56, "Ni–Ru": 2.77, "La–Ni": 2.91, "La–Ru": 2.92}, "neighbours": {"La1": "4 Ru at 2.92 Å, 3 Ni (2 at 3.12 and 1 at 3.35 Å) and 8 La (2 at 3.63, 4 at 3.80 and 2 at 3.91 Å)", "La2": "5 Ni (4 at 2.91 and 1 at 3.40 Å), 2 Ru at 3.08 Å and 8 La (2 at 3.63, 4 at 3.90 and 2 at 3.91 Å)", "La3": "7 Ni (4 at 2.95, 2 at 2.98 and 1 at 3.20 Å) and 8 La (2 at 3.73, 4 at 3.90 and 2 at 3.91 Å)", "La4": "6 Ni (4 at 2.98 and 2 at 3.05 Å), 1 Ru at 3.10 Å and 8 La (2 at 3.73, 4 at 3.80 and 2 at 3.91 Å)", "Ni1": "2 Ni at 2.56 Å (109° apart) and 7 La (6 at 2.98 and 1 at 3.35 Å)", "Ni2": "2 Ni at 2.56 Å (109° apart) and 7 La (4 at 2.95, 2 at 3.05 and 1 at 3.40 Å)", "Ni3": "2 Ru at 2.77 Å and 7 La (4 at 2.91, 2 at 3.12 and 1 at 3.20 Å)", "Ru": "2 Ni at 2.77 Å and 7 La (4 at 2.92, 2 at 3.08 and 1 at 3.10 Å)"}, "shortest_distances_of_other_pairs_Å": {"Ru–Ru": 3.91}, "lowest_mixture_of_other_formulas": [{"formula": "La2Ru", "space_group": "Pnma", "share_of_atoms": 0.375, "formation_energy_eV_per_atom": -0.319, "structure_is_from": "OQMD"}, {"formula": "La7Ni16", "space_group": "I-42m", "share_of_atoms": 0.319, "formation_energy_eV_per_atom": -0.278, "structure_is_from": "the Materials Project"}, {"formula": "LaNi", "space_group": "Cmcm", "share_of_atoms": 0.306, "formation_energy_eV_per_atom": -0.264, "structure_is_from": "the Materials Project"}], "energy_above_that_mixture_meV_per_atom": 41}, "notes_on_the_results": {"notes": ["The relaxed crystal is itself among the listed phases, one from Alexandria.", "No lower state came from starting with parallel spins."]}, "run_times": {"relaxation_and_ground_state": ["The learned potential PET-OMat, first guess at the structure, which DFT may not use (8 atoms): 8 s on 4 vCPUs (AMD EPYC).", "r²SCAN single point, 5 runs (8 atoms): from 21 s (196 k-points, light settings) to 64 s (486 k-points) on 4 vCPUs (AMD EPYC), summing to 3.2 min.", "r²SCAN relaxation (8 atoms, 200 k-points, 7 steps): 25 s on 16 vCPUs (AMD EPYC).", "r²SCAN single point with band energies (8 atoms, 240 k-points, bands at 216 k-points): 23 s on 16 vCPUs (AMD EPYC).", "Together these used 26 vCPU-minutes."]}}